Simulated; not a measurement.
{"formula": "ZrPdAuAl", "space_group": "P6_3mc", "property": "plasma frequency and Fermi velocity", "method": {"name": "r²SCAN", "program": "The DFT code and BoltzTraP2 26.3.1", "known_error": "In our tests on 28 metals, its plasma frequencies missed the measured ones by 13% in the median and were mostly too high, most of all in the magnets Fe and FeSn, at 1.7 and 2.6 times the measured."}, "notes": ["BoltzTraP2 interpolated the bands from 135 irreducible k-points. The sums over the Fermi surface are at 300 K, without spin–orbit coupling. The plasma frequency is Drude's, unscreened. All electrons are taken to have one mean free path λ, which isn't calculated. Correlations that make electrons heavier are left out."], "structure": {"cell": {"a": 4.367, "c": 8.576}, "sites": [["Zr", "2b", "1/3", "2/3", 0], ["Pd", "2b", "1/3", "2/3", 0.3349], ["Au", "2b", "1/3", "2/3", 0.6646], ["Al", "2a", 0, 0, 0.262]], "relaxed_in": "r²SCAN", "starting_structure": "a calculated one from the Open Quantum Materials Database"}, "values": {"plasma_frequency_eV": 3.23, "rms_fermi_velocity_1e5_m_per_s": 3.26, "resistivity_times_mean_free_path_1e-16_ohm_m2": 18.0, "lowest_plasma_frequency_eV": 2.58, "highest_plasma_frequency_eV": 3.52, "resistivity_times_mean_free_path_along_best_axis_1e-16_ohm_m2": 16.7, "resistivity_times_mean_free_path_along_worst_axis_1e-16_ohm_m2": 21.5}, "ground_state": {"method": "r²SCAN", "program": "dft", "energy_above_hull_meV_per_atom": 46, "magnetic_order": "none"}, "notes_on_the_results": {"notes": ["The plasma frequency is 3.52 eV in the ab plane and 2.58 along c, with a root mean square of 3.23. On their own k-mesh, these sums have 0.67 states per eV and atom at the Fermi level.", "The resistivity times λ is 16.7 × 10⁻¹⁶ Ω m² in the ab plane and 21.5 along c, with a harmonic mean of 18.0."]}, "run_times": {"this_property": ["r²SCAN single point with band energies, 2 runs (8 atoms, 405 k-points): 10 s (bands at 64 k-points) and 27 s (bands at 135 k-points) on 4 vCPUs (AMD EPYC).", "r²SCAN single point with band energies (8 atoms, 405 k-points, bands at 320 k-points): 16 s on 16 vCPUs (AMD EPYC).", "BoltzTraP2, band interpolation and Boltzmann transport, 2 runs (8 atoms, 6 bands): 6 s (64 irreducible k-points) and 6 s (135 irreducible k-points) on 4 vCPUs (AMD EPYC).", "Together these used 7.5 vCPU-minutes."]}}